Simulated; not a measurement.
{"formula": "Ba2Pt3Zn5", "space_group": "Ibam", "property": "plasma frequency and Fermi velocity", "method": {"name": "r²SCAN", "program": "The DFT code and BoltzTraP2 26.3.1", "known_error": "In our tests on 28 metals, its plasma frequencies missed the measured ones by 13% in the median and were mostly too high, most of all in the magnets Fe and FeSn, at 1.7 and 2.6 times the measured."}, "notes": ["BoltzTraP2 interpolated the bands from 8512 irreducible k-points. The sums over the Fermi surface are at 300 K, without spin–orbit coupling. The plasma frequency is Drude's, unscreened. All electrons are taken to have one mean free path λ, which isn't calculated. Correlations that make electrons heavier are left out."], "structure": {"cell": {"a": 10.49, "b": 12.947, "c": 6.196}, "sites": [["Ba", "8j", 0.2377, 0.1242, 0], ["Pt", "4a", 0, 0, 0.25], ["Pt", "8j", 0.1361, 0.3803, 0], ["Zn", "4b", 0.5, 0, 0.25], ["Zn", "8g", 0, 0.2682, 0.25], ["Zn", "8j", 0.1149, 0.8726, 0]], "relaxed_in": "r²SCAN", "starting_structure": "a calculated one from the Alexandria database"}, "values": {"plasma_frequency_eV": 3.24, "rms_fermi_velocity_1e5_m_per_s": 4.66, "resistivity_times_mean_free_path_1e-16_ohm_m2": 23.8, "lowest_plasma_frequency_eV": 2.88, "highest_plasma_frequency_eV": 3.48, "resistivity_times_mean_free_path_along_best_axis_1e-16_ohm_m2": 20.4, "resistivity_times_mean_free_path_along_worst_axis_1e-16_ohm_m2": 29.5}, "ground_state": {"method": "r²SCAN", "program": "dft", "energy_above_hull_meV_per_atom": 44, "magnetic_order": "none"}, "notes_on_the_results": {"notes": ["The plasma frequency is 3.48 eV along b, 3.33 along c and 2.88 along a, with a root mean square of 3.24. On their own k-mesh, these sums have 0.39 states per eV and atom at the Fermi level.", "The resistivity times λ is 20.4 × 10⁻¹⁶ Ω m² along b, 23.1 along c and 29.5 along a, with a harmonic mean of 23.8.", "The remaining notes are on the crystal's structure and ground state.", "The crystal's relaxation began in space group C2/c with 20 atoms in the primitive cell, and ended within 0.03 Å of the higher symmetry of space group Ibam."]}, "run_times": {"this_property": ["r²SCAN single point with band energies, 23 runs (20 atoms, 120 k-points): from 34 s (bands at 60 k-points) to 4.3 min (bands at 946 k-points) on 16 vCPUs (Intel Xeon), summing to 59 min.", "BoltzTraP2, band interpolation and Boltzmann transport, 5 runs (20 atoms, 7 bands): from 3 s (60 irreducible k-points) to 48 s (2,938 irreducible k-points) on 4 vCPUs (AMD EPYC), summing to 66 s.", "BoltzTraP2, band interpolation and Boltzmann transport (20 atoms, 7 bands, 8,512 irreducible k-points): 3.7 min on 32 vCPUs (AMD EPYC).", "Together these used 18 vCPU-hours."]}}